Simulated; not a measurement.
{"formula": "YGa", "space_group": "Cmcm", "property": "phonon-limited electrical resistivity", "method": {"name": "An attempt at harmonic phonons and their coupling to each spin's electrons by linear response in PBEsol, without spin–orbit coupling", "program": "dft", "known_error": "It leaves out magnons and disorder of the spins, and in our tests it gave 0.24 to 0.79 times the measured resistivities of seven magnets that are ordered at 300 K, and Fe's current a polarisation of 21%, against 77% measured in a film (arXiv:2412.20531)."}, "notes": ["It's in PBEsol since we don't run r²SCAN's linear response on magnets."], "caution": "The crystal's structure or ground state is in some doubt; see the notes after the results.", "structure": {"cell": {"a": 4.32, "b": 10.872, "c": 4.07}, "sites": [["Y", "4c", 0, 0.1394, 0.25], ["Ga", "4c", 0, 0.4261, 0.25]], "relaxed_in": "r²SCAN", "starting_structure": "a measured one from the Crystallography Open Database"}, "values": {"resistivity_300K_microohm_cm": null}, "ground_state": {"method": "r²SCAN", "program": "dft", "energy_above_hull_meV_per_atom": 0, "magnetic_order": "ferromagnetic"}, "notes_on_the_results": {"notes": ["No value is given. PBEsol loses its moments, so the response would be of another state than the ground state's. Either state may be the real one.", "The remaining notes are on the crystal's structure and ground state.", "DFT often gives a metal weak moments that the real one lacks, so this one's may not be real."]}, "run_times": {"this_property": ["PBEsol single point (4 atoms, 120 k-points, spin-polarised): 6 s on 4 vCPUs (AMD EPYC).", "PBEsol relaxation (4 atoms, 400 k-points, 6 steps): 9 s on 4 vCPUs (AMD EPYC).", "PBEsol relaxation, 2 runs (4 atoms, 2,304 k-points): 9 s (5 steps) and 14 s (spin-polarised, 2 steps) on 16 vCPUs (AMD EPYC).", "Together these used 7.1 vCPU-minutes."]}}